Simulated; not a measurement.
{"formula": "Sr2Mn2OSe2F2", "space_group": "I4/mmm", "property": "lattice thermal conductivity", "of": {"temperature_K": 300}, "method": {"name": "the phonons' Boltzmann equation with three-phonon, four-phonon and isotope scattering but none by spins, and wave-like tunnelling between branches, on forces from r²SCAN", "program": "The DFT code, phono3py 4.13 and FourPhonon 1.3, with our own scripts for the force constants", "known_error": "In our test of r²SCAN near 300 K on 7 crystals with such strongly damped phonons, it was typically a factor of 1.4 from the measured value, and mostly too low. None of those was a metal or a magnet, or held hydrogen."}, "notes": ["The crystal is taken as perfectly ordered, and any mixing of its elements on one kind of site, as in a solid solution, would usually lower the conductivity, and greatly if their masses differ widely.", "The conductivity is a mean over directions, for the perfect lattice as it is at 0 K, whether or not that survives to this temperature.", "The force constants were fitted to the forces in 86 randomly displaced supercells, with Born charges found by perturbation theory with PBEsol+U, on the crystal as relaxed in that, with a U of 3.9 eV on Mn.", "The forces are those of the antiferromagnetic state that was calculated, at 0 K. Heat that the spins carry is left out, and so is their scattering of phonons. That scattering would lower the lattice's part, above all where the spins are disordered. In our test at 300 K, MnF₂, MnO and MnTe, and NiO and Fe₂O₃ with a U, came out at 0.7 to 1.4 times their measured conductivities, but Cr₂O₃ at 3.4 times.", "The strongest bonds set the cubic forces' share, which says little of a loosely held atom.", "The carriers' medians are weighted by the heat that each mode carries, and that of the free path needn't be the product of the other two. These medians follow whichever modes still carry the heat, so more scattering can raise them.", "The carriers' speed along a direction is only its part that way, and the figures that name no direction are of the mean.", "Branches are counted from the lowest at each wavevector.", "The phonons' mesh has 1,014 wavevectors, and a listed mode's share of the heat is that of all its equivalent wavevectors together. The modes nearest Γ also stand for the longer waves that the mesh misses, so their shares, and those of the lowest frequencies, depend on the mesh. The four-phonon rates are sampled at random, so the lifetime and share of a mode that is scattered mostly that way can be far off.", "Tunnelling between branches is in the conductivity, and is left out of the shares of the heat and of the medians.", "The grains' walls are taken to scatter every phonon. The values by axis within one grain have the bulk crystal's tunnelling.", "The heat capacity and the diffusivity too are the vibrations' alone.", "Wavevectors q are in the reciprocal axes of the conventional cell.", "The remaining notes are on the crystal's structure and ground state.", "r²SCAN can choose the wrong magnetic order, or give one to a crystal that really has none."], "caution": "Some of these results are doubtful; see the notes after them.", "values": {"conductivity_W_per_m_K": 1.7, "conductivity_by_axis_W_per_m_K": {"a": 2.1, "b": 2.1, "c": 0.92}, "isotopically_pure_conductivity_W_per_m_K": 1.7, "conductivity_in_100_nm_grains_W_per_m_K": 1.5, "conductivity_by_axis_within_one_100_nm_grain_W_per_m_K": {"a": 1.8, "b": 1.8, "c": 0.8}, "frequency_below_which_heat_is_carried_in_100_nm_grains_cm-1": {"50%": 83, "90%": 250}, "percent_of_heat_by_the_lowest_three_branches_in_100_nm_grains": 44, "lattice_thermal_diffusivity_mm2_per_s": 0.8, "isochoric_heat_capacity_MJ_per_m3_K": 2.13, "heat_carriers": {"median_free_path_nm": 3.9, "median_speed_km_per_s": 2.3, "median_lifetime_ps": 2.0, "percent_of_heat_capacity_that_carries_half_the_heat": 3.3}, "heat_carriers_along_the_best_direction": {"median_speed_km_per_s": 1.7, "median_lifetime_ps": 1.9, "percent_of_heat_capacity_that_carries_half_the_heat": 2.3}, "heat_carriers_along_the_worst_direction": {"median_speed_km_per_s": 1.7, "median_lifetime_ps": 3.7, "percent_of_heat_capacity_that_carries_half_the_heat": 0.34}, "frequency_below_which_heat_is_carried_cm-1": {"50%": 68, "90%": 239}, "percent_of_heat_by_frequency_cm-1": {"0 to 50": 40, "50 to 100": 26, "100 to 150": 12, "150 to 200": 5, "200 to 250": 9, "250 to 300": 6, "over 300": 3}, "percent_of_heat_by_branch": {"1": 15, "2": 21, "3": 15, "4": 4, "5": 5, "6": 5, "7 to 27": 34}, "modes_that_carry_the_most_heat": [{"branch": 2, "at": "q = (1/13, 0, 0)", "equivalent_wavevectors": 4, "frequency_cm-1": 19, "speed_km_per_s": 3.0, "lifetime_ps": 59, "percent_of_heat": 6.8}, {"branch": 3, "at": "q = (1/13, 0, 0)", "equivalent_wavevectors": 4, "frequency_cm-1": 32, "speed_km_per_s": 5.0, "lifetime_ps": 13, "percent_of_heat": 4.4}, {"branch": 2, "at": "q = (1/13, 0, 1/3)", "equivalent_wavevectors": 8, "frequency_cm-1": 24, "speed_km_per_s": 2.8, "lifetime_ps": 18, "percent_of_heat": 3.2}, {"branch": 1, "at": "q = (1/13, 0, 1/3)", "equivalent_wavevectors": 8, "frequency_cm-1": 19, "speed_km_per_s": 2.2, "lifetime_ps": 20, "percent_of_heat": 2.1}, {"branch": 1, "at": "q = (1/13, 1/13, 1/3)", "equivalent_wavevectors": 8, "frequency_cm-1": 25, "speed_km_per_s": 2.4, "lifetime_ps": 16, "percent_of_heat": 1.8}, {"branch": 3, "at": "q = (0, 0, 1/3)", "equivalent_wavevectors": 2, "frequency_cm-1": 22, "speed_km_per_s": 3.7, "lifetime_ps": 21, "percent_of_heat": 1.7}, {"branch": 2, "at": "q = (2/13, 0, 1/3)", "equivalent_wavevectors": 8, "frequency_cm-1": 40, "speed_km_per_s": 2.8, "lifetime_ps": 8.9, "percent_of_heat": 1.2}, {"branch": 1, "at": "q = (1/13, 0, 0)", "equivalent_wavevectors": 4, "frequency_cm-1": 17, "speed_km_per_s": 2.7, "lifetime_ps": 12, "percent_of_heat": 1.1}], "heat_capacity_weighted_anharmonic_linewidth_percent_of_frequency": 6.1, "that_linewidth_without_four_phonon_scattering_percent": 3.9, "cubic_forces_at_classical_thermal_displacements_percent_of_harmonic": 20, "four_phonon_percent_of_heat_carrying_phonons_scattering": 23, "tunnelling_percent_of_conductivity": 15}, "structure": {"cell": {"a": 4.128, "c": 18.972}, "sites": [["Sr", "4e", 0, 0, 0.1767], ["Mn", "4c", 0, 0.5, 0], ["O", "2a", 0, 0, 0], ["Se", "4e", 0, 0, 0.4002], ["F", "4d", 0, 0.5, 0.25]], "relaxed_in": "r²SCAN", "starting_structure": "a calculated one from the Materials Cloud three-dimensional crystals database, as copied in the data set Massive Atomic Diversity"}, "ground_state": {"method": "r²SCAN", "program": "dft", "energy_above_hull_meV_per_atom": 0, "magnetic_order": "antiferromagnetic"}, "notes_on_the_results": {"notes": ["The conductivity would be 40% higher without four-phonon scattering, and 1% lower in the relaxation-time approximation.", "Our own correction for the longest sound waves, which phono3py's mesh samples poorly, gives 9% of the conductivity.", "Tunnelling isn't calculated again for the mean values without four-phonon scattering, with one isotope of each element and in grains, but is held at 0.25 W/(m K).", "By the fitted force constants, the lowest optical mode at Γ is 64 cm⁻¹, moving the atoms mostly along c, with 52% of its kinetic energy on Sr, 19% on O, 16% on Se and 12% on Mn; and the lowest mode of the waves that double the cell, at q = (1/2, 0, 1/2), is 38 cm⁻¹, with 33% of its kinetic energy on Sr, 32% on Se and 24% on O. Under 40 cm⁻¹ the fit can be off by tens of cm⁻¹, and can hide a weak instability.", "At 300 K its phonons are strongly damped. Heat then also shifts their frequencies, which is left out, and can change the value by a third or more.", "A separate calculation of its harmonic spectrum, by frozen waves, found no imaginary mode at its own wavevectors.", "The remaining notes are on the crystal's structure and ground state.", "Without a U, the gap in r²SCAN of a compound with moments on an open d shell can be several times too narrow."]}, "run_times": {"this_property": ["Drawing of randomly displaced supercells: 1 s on 4 vCPUs (AMD EPYC).", "r²SCAN single point, 90 runs (spin-polarised): from 12 s (36 atoms, 2×2×2 k-mesh) to 67 s (45 atoms, 3×3×3 k-mesh) on 16 vCPUs, summing to 36 min.", "PBEsol+U single point, 2 runs (9 atoms, spin-polarised): 11 s (64 k-points) and 22 s (243 k-points) on 4 vCPUs (AMD EPYC).", "PBEsol+U relaxation (9 atoms, 64 k-points, spin-polarised, 6 steps): 18 s on 4 vCPUs (AMD EPYC).", "PBEsol+U single point with band energies (9 atoms, 243 k-points, bands at 94 k-points, spin-polarised): 14 s on 16 vCPUs (AMD EPYC).", "PBEsol+U single point with band energies (9 atoms, 243 k-points, bands at 34 k-points, spin-polarised): 22 s on 4 vCPUs (AMD EPYC).", "PBEsol+U DFPT permittivity and Born charges with their ground state (9 atoms, 100 k-points, 240-point k-mesh for the field's response in a reduced basis, 400-point k-mesh for the sum of the electric susceptibility, spin-polarised): 6.8 min on 16 vCPUs (Intel Xeon).", "phono3py and FourPhonon, phonon Boltzmann transport with three-phonon scattering and randomly sampled four-phonon processes, after a fit of force constants to given forces (9 atoms, 1,014 three-phonon q-points): 3.0 min on 16 vCPUs (AMD EPYC).", "Together these used 12 vCPU-hours."]}}